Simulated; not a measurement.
{"material": "amorphous Ge₃₈S₆₂", "family": "chalcogenide glasses", "design": {"Ge": 38, "As": 0, "Sb": 0, "Si": 0, "Ga": 0, "chalcogens": {"S": 100}}, "nominal_atomic_percent": {"Ge": 38, "S": 62.0}, "method": "A learned potential (a NEP fitted to r²SCAN-D3) cooled 16 melts of about 400 atoms from 1400 K at 0.5 K/ps in LAMMPS. The melts were cooled under 0.1 GPa, which was then released. The densities and neighbours are the potential's, at 300 K, over the 16 that stayed amorphous. The mean coordination counts an atom's neighbours, which lie within 1.18 times the sum of the covalent radii. The neighbours are counted in the same way. The rest are means over small cells, which the potential quenched faster. r²SCAN-D3 in the DFT code relaxed the atoms without spin, in a cell whose volume the potential had set, and HSE06 was run on the result. A gap lies between a cell's highest filled and lowest empty levels at Γ. The gap without tail states leaves about four orbitals per hundred atoms out of each band. The formation energy is from the elements' crystals, with no correction. The quench is many orders of magnitude faster than any real melt's, and the glass has no hydrogen or pores, so a deposited film may be denser or lighter. This composition may crystallise or unmix when it is really melted. In tests r²SCAN-D3 lowered the potential's resting cells by 20 to 75 meV/atom, so the potential's structures are approximate.", "check_against_measurements": {"summary": "This method's density was compared with 44 bulk chalcogenide glasses. It was 5% low on average and 12% low at worst, and a change between any two was off by 4.4% (root mean square). Between like glasses of one series it did no better than keeping the volume of an atom constant. The error follows the composition, for a reason that is unchecked. Ge–As–Se glasses with at most 25% Ge and at least 60% Se were 6 to 10% too light and GeS₂ 12%, while selenides with 33 to 40% Ge were within 2%, glasses with Ga within about 3%, and tellurides 0 to 5% too light. The number density is the same quantity over the known mean mass, so it has the same errors. No deposited film was compared, and nor was any gap, formation energy or coordination number.", "properties": {"density": {"bar": "met", "least_change_taken_as_resolved": "13%"}, "number density": {"bar": "met", "least_change_taken_as_resolved": "13%"}}}, "density_g_per_cm3": {"mean": 2.929, "standard_error": 0.011}, "atoms_per_nm3": {"mean": 37.149, "standard_error": 0.143}, "mean_coordination": {"mean": 2.721, "standard_error": 0.005}, "formation_energy_ev_per_atom": {"mean": -0.272, "standard_error": 0.005}, "r2scan_gap_ev": {"mean": 1.464, "standard_error": 0.04}, "r2scan_gap_without_tail_states_ev": {"mean": 2.214, "standard_error": 0.05}, "hse06_gap_ev": {"mean": 1.993, "standard_error": 0.052}, "hse06_gap_without_tail_states_ev": {"mean": 2.815, "standard_error": 0.051}, "each_glass_density_g_per_cm3": [2.897, 2.823, 2.953, 2.945, 2.97, 2.856, 2.954, 2.922, 2.94, 2.938, 2.969, 2.879, 2.922, 2.962, 2.935, 2.994], "neighbours": {"Ge": {"Ge": {"number": 0.281, "distance_angstrom": 2.582}, "S": {"number": 3.439, "distance_angstrom": 2.278}}, "S": {"Ge": {"number": 2.108, "distance_angstrom": 2.278}, "S": {"number": 0.001, "distance_angstrom": 2.067}}}, "small_cells": {"asked": 6, "relaxed": 6, "with_hse06": 6, "whose_relaxation_ended_early": 0, "with_crystalline_order": 0}, "run_times": ["a learned potential's quench at 0.5 K/ps in LAMMPS, 4 melts to a run, 4 runs (400 atoms): 5,753 to 7,668 s each on 4 vCPUs (AMD EPYC, Intel Xeon).", "a learned potential's quench of 6 small cells in LAMMPS (79 atoms): 331 s on 4 vCPUs (AMD EPYC).", "r²SCAN-D3 relaxation, 6 runs (79 atoms): 71 to 224 s each on 16 vCPUs (AMD EPYC, Intel Xeon).", "r²SCAN-D3 single point, 6 runs (79 atoms): 7 to 16 s each on 16 vCPUs (AMD EPYC, Intel Xeon).", "HSE06 single point, 6 runs (79 atoms): 19 to 30 s each on 16 vCPUs (AMD EPYC)."]}